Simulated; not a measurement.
{"film": "amorphous Ga–Zn oxide (Ga:Zn = 1:5)", "defect": "none", "method": "Plane-wave PAW DFT in VASP 6.6.1, with the potentials In_d, Ga_d_GW, Zn, O and H, at 450 eV, in a periodic amorphous cell of about 72 metal atoms, made self-consistent at the one k-point (¼, ¼, ¼). Each run begins with a rough one in PBEsol, which in a charged cell gives a BRMIX warning, as it starts from neutral atoms. Every run is a single point at a structure that r²SCAN relaxed in our DFT code, in a cell that a learned potential had quenched. The O K edge is the absorption of X-rays by one O's 1s electron, in the dipole approximation, as the mean of three polarisations. The cell is made self-consistent, without spin, with a whole 1s electron or half of one taken from that O and from the cell, in the meta-GGA r²SCAN or LAK. With that density held, the empty levels are found at four special k-points. A line's energy is its level, plus the cost in total energy of the whole hole in the same functional, plus one constant for each method, which puts crystalline ZnO's highest peak at 537.6 eV, the median of seven published spectra, which span 1.1 eV. Lines are Gaussians, 1 eV wide at half height, and there are no vibrations or excitations of a second electron. Everything is for 528 to 548 eV. The edge is where the cross-section first reaches 0.25 Mb, the mean energy is weighted by it, and a peak is a maximum that stands out by 3% of the highest. An initial-state shift is the depth of r²SCAN's 1s level with no hole, less the mean in the perfect cell. The O were drawn at random. In, Ga and Zn count as bonded to O within 2.65, 2.35 and 2.5 Å, and to H within 2.45, 2.2 and 2.25, and H to O within 1.3.", "film's_making": "The film is modelled by 7 cubic, periodic and stoichiometric cells of 150 atoms, with no surface and no hydrogen of their own. A learned potential cooled each from a melt, at 30 K/ps from 1,900 to 700 K, at no pressure. Most compositions were cooled more slowly, but those like this one then tend to crystallise. 1 more of this film's cells was dropped for beginning to crystallise. r²SCAN relaxed the cells to zero pressure, though a cube keeps a shear stress of about 1 GPa, and aged them: it put a vacancy (neutral, and +2) or a proton at each O, or a hydride beside each metal atom, relaxed, undid that and relaxed again, and kept any form that was over 0.04 eV lower with no O–O or metal–metal bond. A wider search can still find lower ones. A sputtered or ALD film isn't made so, and its structure may differ.", "known_errors": "At three sites in r²SCAN with a whole hole, a 3×3×3 mesh in place of the four k-points changed the cross-section by 1% on average, and moved the edge and peaks by at most 0.1 eV, though a faint peak can come or go. No larger cell was tried, and no second code has repeated a spectrum.", "lab_check": "Six measured peaks of crystalline β-Ga₂O₃, In₂O₃ and Mg(OH)₂ were compared with our nearest ones. On the scale that we had fixed beforehand, from the highest peaks of ZnO and MgO, r²SCAN's with a whole hole were 1.0 eV off on average, or 30% of the peaks' spacing, which misses our bar of 15%. That matched different peaks of MgO, so after seeing the spectra we set the scale here on ZnO alone. On it the miss is 0.5 eV (15%) with a whole hole in either functional, which is no fresh test. Half a hole does as well on the oxides, but gives no separate first peak in the hydroxide. The heights weren't checked, and we found no measured spectrum of a film like these or of a defect.", "series": "O K edges: perfect cells of amorphous Ga–Zn oxide (Ga:Zn = 1:5)", "cell": {"name": "cell 6", "atoms": "Ga12 Zn60 O78", "side_Å": 12.24, "film's_density_g/cm³": 5.27}, "atoms": [{"O": "atom 97", "neighbours_(and_how_many_O_each_metal_has)": "Zn at 1.96 Å (4 O), Zn at 1.97 Å (4 O), Zn at 2.04 Å (4 O), Zn at 2.05 Å (4 O)", "initial-state_shift_in_r²SCAN_eV": 0.54, "cross-section_in_Mb_at_every_0.5_eV_from_528_eV": {"r²SCAN, whole hole": "0.00 0.00 0.00 0.00 0.00 0.00 0.01 0.04 0.18 0.46 0.82 1.08 1.12 1.15 1.21 1.11 0.94 0.82 0.78 0.68 0.49 0.39 0.38 0.33 0.30 0.31 0.38 0.45 0.46 0.41 0.42 0.50 0.56 0.49 0.39 0.34 0.33 0.38 0.44 0.43 0.42"}, "peaks_in_eV_(and_Mb)": {"r²SCAN, whole hole": "534.9 (1.21), 541.7 (0.47), 543.9 (0.56)", "r²SCAN, half a hole": "535.2 (1.35), 541.4 (0.56), 543.7 (0.64)", "LAK, whole hole": "533.6 (1.14), 534.8 (1.14), 541.7 (0.44), 544.0 (0.54)"}, "edge_eV": {"r²SCAN, whole hole": 532.15, "r²SCAN, half a hole": 531.93, "LAK, whole hole": 532.05}, "mean_energy_eV": {"r²SCAN, whole hole": 538.51, "r²SCAN, half a hole": 538.65, "LAK, whole hole": 538.43}}, {"O": "atom 74", "neighbours_(and_how_many_O_each_metal_has)": "Zn at 1.92 Å (4 O), Zn at 1.94 Å (4 O), Zn at 1.99 Å (4 O), Zn at 2.03 Å (4 O)", "initial-state_shift_in_r²SCAN_eV": 0.36, "cross-section_in_Mb_at_every_0.5_eV_from_528_eV": {"r²SCAN, whole hole": "0.00 0.00 0.00 0.00 0.00 0.00 0.01 0.04 0.11 0.26 0.49 0.76 0.94 0.99 0.99 0.95 0.91 1.00 1.10 1.05 1.03 0.97 0.74 0.49 0.37 0.33 0.33 0.34 0.40 0.44 0.40 0.35 0.35 0.33 0.29 0.28 0.27 0.26 0.30 0.32 0.34"}, "peaks_in_eV_(and_Mb)": {"r²SCAN, whole hole": "534.8 (0.99), 537.0 (1.11), 542.5 (0.44)", "r²SCAN, half a hole": "535.1 (0.96), 538.1 (1.35), 542.1 (0.55)", "LAK, whole hole": "534.9 (0.96), 536.9 (1.07), 542.4 (0.43)"}, "edge_eV": {"r²SCAN, whole hole": 532.47, "r²SCAN, half a hole": 532.26, "LAK, whole hole": 532.36}, "mean_energy_eV": {"r²SCAN, whole hole": 538.42, "r²SCAN, half a hole": 538.73, "LAK, whole hole": 538.36}}, {"O": "atom 90", "neighbours_(and_how_many_O_each_metal_has)": "Zn at 1.92 Å (4 O), Ga at 1.96 Å (5 O), Zn at 2.05 Å (4 O), Zn at 2.11 Å (4 O)", "initial-state_shift_in_r²SCAN_eV": 0.04, "cross-section_in_Mb_at_every_0.5_eV_from_528_eV": {"r²SCAN, whole hole": "0.00 0.00 0.00 0.00 0.00 0.00 0.01 0.05 0.14 0.29 0.55 0.82 0.95 1.00 1.02 1.03 1.02 0.94 0.81 0.77 0.76 0.75 0.72 0.74 0.80 0.74 0.53 0.35 0.28 0.28 0.30 0.31 0.30 0.27 0.28 0.33 0.39 0.43 0.41 0.39 0.38"}, "peaks_in_eV_(and_Mb)": {"r²SCAN, whole hole": "535.3 (1.03), 540.0 (0.80), 543.5 (0.31), 546.5 (0.43)", "r²SCAN, half a hole": "536.0 (1.14), 539.9 (1.16), 546.1 (0.48)", "LAK, whole hole": "535.7 (1.02), 540.1 (0.77), 543.6 (0.31), 546.5 (0.42)"}, "edge_eV": {"r²SCAN, whole hole": 532.39, "r²SCAN, half a hole": 532.31, "LAK, whole hole": 532.3}, "mean_energy_eV": {"r²SCAN, whole hole": 538.6, "r²SCAN, half a hole": 538.9, "LAK, whole hole": 538.55}}, {"O": "atom 122", "neighbours_(and_how_many_O_each_metal_has)": "Ga at 2.03 Å (5 O), Zn at 2.03 Å (4 O), Zn at 2.07 Å (4 O), Zn at 2.12 Å (4 O)", "initial-state_shift_in_r²SCAN_eV": 0.12, "cross-section_in_Mb_at_every_0.5_eV_from_528_eV": {"r²SCAN, whole hole": "0.00 0.00 0.00 0.00 0.00 0.00 0.02 0.09 0.24 0.49 0.84 1.18 1.27 1.17 1.08 0.92 0.78 0.74 0.72 0.68 0.61 0.53 0.48 0.48 0.49 0.50 0.46 0.39 0.38 0.41 0.40 0.38 0.37 0.37 0.36 0.35 0.35 0.35 0.35 0.35 0.35"}, "peaks_in_eV_(and_Mb)": {"r²SCAN, whole hole": "533.9 (1.28)", "r²SCAN, half a hole": "534.9 (1.30), 540.3 (0.68)", "LAK, whole hole": "533.9 (1.26)"}, "edge_eV": {"r²SCAN, whole hole": 532.02, "r²SCAN, half a hole": 531.9, "LAK, whole hole": 531.95}, "mean_energy_eV": {"r²SCAN, whole hole": 538.25, "r²SCAN, half a hole": 538.44, "LAK, whole hole": 538.21}}, {"O": "atom 95", "neighbours_(and_how_many_O_each_metal_has)": "Zn at 1.94 Å (4 O), Zn at 1.97 Å (5 O), Zn at 1.99 Å (4 O), Zn at 2.06 Å (4 O)", "initial-state_shift_in_r²SCAN_eV": 0.06, "cross-section_in_Mb_at_every_0.5_eV_from_528_eV": {"r²SCAN, whole hole": "0.00 0.00 0.00 0.00 0.00 0.00 0.02 0.06 0.14 0.30 0.55 0.86 1.03 1.11 1.18 1.14 1.04 0.91 0.77 0.70 0.78 0.76 0.56 0.43 0.46 0.50 0.47 0.42 0.38 0.37 0.38 0.40 0.40 0.36 0.32 0.34 0.38 0.39 0.35 0.28 0.24"}, "peaks_in_eV_(and_Mb)": {"r²SCAN, whole hole": "535.1 (1.18), 538.2 (0.80), 540.5 (0.50), 546.3 (0.39)", "r²SCAN, half a hole": "535.7 (1.30), 538.0 (1.09), 540.3 (0.68), 545.8 (0.48)", "LAK, whole hole": "534.9 (1.12), 538.2 (0.78), 540.6 (0.48), 546.2 (0.38)"}, "edge_eV": {"r²SCAN, whole hole": 532.38, "r²SCAN, half a hole": 532.26, "LAK, whole hole": 532.27}, "mean_energy_eV": {"r²SCAN, whole hole": 538.45, "r²SCAN, half a hole": 538.71, "LAK, whole hole": 538.36}}, {"O": "atom 89", "neighbours_(and_how_many_O_each_metal_has)": "Zn at 1.95 Å (4 O), Zn at 1.96 Å (4 O), Zn at 2.01 Å (4 O), Zn at 2.07 Å (4 O)", "initial-state_shift_in_r²SCAN_eV": -0.02, "cross-section_in_Mb_at_every_0.5_eV_from_528_eV": {"r²SCAN, whole hole": "0.00 0.00 0.00 0.00 0.00 0.01 0.03 0.11 0.27 0.52 0.75 0.91 1.00 1.00 0.88 0.76 0.70 0.67 0.72 0.82 0.78 0.67 0.62 0.58 0.59 0.61 0.58 0.53 0.48 0.45 0.44 0.41 0.38 0.36 0.36 0.38 0.37 0.35 0.34 0.33 0.31"}, "peaks_in_eV_(and_Mb)": {"r²SCAN, whole hole": "534.2 (1.02), 537.6 (0.82), 540.5 (0.61)", "r²SCAN, half a hole": "534.1 (1.06), 537.7 (0.96)", "LAK, whole hole": "534.1 (0.97), 537.5 (0.80), 540.5 (0.59), 545.6 (0.38)"}, "edge_eV": {"r²SCAN, whole hole": 531.95, "r²SCAN, half a hole": 531.82, "LAK, whole hole": 531.8}, "mean_energy_eV": {"r²SCAN, whole hole": 538.6, "r²SCAN, half a hole": 538.84, "LAK, whole hole": 538.53}}, {"O": "atom 119", "neighbours_(and_how_many_O_each_metal_has)": "Zn at 1.87 Å (4 O), Zn at 1.91 Å (4 O), Zn at 2.01 Å (4 O), Zn at 2.02 Å (4 O)", "initial-state_shift_in_r²SCAN_eV": 0.04, "cross-section_in_Mb_at_every_0.5_eV_from_528_eV": {"r²SCAN, whole hole": "0.00 0.00 0.00 0.00 0.00 0.00 0.02 0.07 0.19 0.39 0.59 0.66 0.70 0.78 0.91 1.02 1.02 1.08 1.13 1.00 0.77 0.61 0.49 0.42 0.43 0.47 0.50 0.50 0.47 0.47 0.49 0.48 0.45 0.42 0.41 0.39 0.37 0.34 0.31 0.30 0.34"}, "peaks_in_eV_(and_Mb)": {"r²SCAN, whole hole": "536.9 (1.13), 541.2 (0.50)", "r²SCAN, half a hole": "537.1 (1.29), 540.9 (0.64), 542.8 (0.62)", "LAK, whole hole": "536.9 (1.09), 541.2 (0.48)"}, "edge_eV": {"r²SCAN, whole hole": 532.18, "r²SCAN, half a hole": 532.0, "LAK, whole hole": 532.03}, "mean_energy_eV": {"r²SCAN, whole hole": 538.76, "r²SCAN, half a hole": 539.06, "LAK, whole hole": 538.68}}, {"O": "atom 118", "neighbours_(and_how_many_O_each_metal_has)": "Ga at 1.86 Å (5 O), Ga at 1.90 Å (4 O), Zn at 2.04 Å (4 O), Zn at 2.17 Å (4 O)", "initial-state_shift_in_r²SCAN_eV": 0.77, "cross-section_in_Mb_at_every_0.5_eV_from_528_eV": {"r²SCAN, whole hole": "0.00 0.00 0.00 0.00 0.00 0.00 0.00 0.01 0.04 0.13 0.31 0.60 0.93 1.25 1.42 1.36 1.20 1.01 0.81 0.69 0.58 0.53 0.50 0.50 0.54 0.54 0.50 0.48 0.50 0.52 0.48 0.42 0.39 0.38 0.38 0.38 0.36 0.34 0.34 0.35 0.33"}, "peaks_in_eV_(and_Mb)": {"r²SCAN, whole hole": "535.1 (1.43), 540.2 (0.55), 542.4 (0.52)", "r²SCAN, half a hole": "535.7 (1.46), 540.2 (0.68)", "LAK, whole hole": "535.0 (1.34), 540.2 (0.53), 542.4 (0.51)"}, "edge_eV": {"r²SCAN, whole hole": 532.86, "r²SCAN, half a hole": 532.86, "LAK, whole hole": 532.79}, "mean_energy_eV": {"r²SCAN, whole hole": 538.76, "r²SCAN, half a hole": 539.08, "LAK, whole hole": 538.73}}], "mean_spectrum_of_those_atoms": {"cross-section_in_Mb_at_every_0.5_eV_from_528_eV": {"r²SCAN, whole hole": "0.00 0.00 0.00 0.00 0.00 0.00 0.02 0.06 0.17 0.35 0.61 0.86 0.99 1.05 1.09 1.04 0.95 0.89 0.85 0.80 0.72 0.65 0.56 0.50 0.50 0.50 0.47 0.43 0.42 0.42 0.41 0.41 0.40 0.37 0.35 0.35 0.35 0.36 0.35 0.34 0.34", "r²SCAN, half a hole": "0.00 0.00 0.00 0.00 0.00 0.02 0.05 0.11 0.22 0.37 0.55 0.72 0.86 1.00 1.11 1.13 1.11 1.09 1.07 1.02 0.95 0.84 0.72 0.67 0.68 0.66 0.60 0.55 0.53 0.52 0.51 0.50 0.47 0.44 0.42 0.42 0.42 0.41 0.39 0.38 0.38", "LAK, whole hole": "0.00 0.00 0.00 0.00 0.00 0.00 0.02 0.08 0.20 0.40 0.65 0.88 0.98 1.03 1.04 0.98 0.91 0.86 0.82 0.76 0.69 0.62 0.53 0.47 0.48 0.48 0.45 0.42 0.40 0.40 0.40 0.39 0.39 0.36 0.34 0.34 0.35 0.35 0.35 0.34 0.33"}, "peaks_in_eV_(and_Mb)": {"r²SCAN, whole hole": "535.0 (1.09)", "r²SCAN, half a hole": "535.4 (1.13)", "LAK, whole hole": "534.8 (1.04)"}, "edge_eV": {"r²SCAN, whole hole": 532.25, "r²SCAN, half a hole": 532.12, "LAK, whole hole": 532.14}, "mean_energy_eV": {"r²SCAN, whole hole": 538.55, "r²SCAN, half a hole": 538.8, "LAK, whole hole": 538.48}}, "run_times": ["r²SCAN ground state, with core levels and field gradients, in VASP (150 atoms): 452 s on 16 vCPUs (AMD EPYC).", "r²SCAN single point with a core hole, and its absorption at that density, in VASP, 8 runs (150 atoms): 1,122 to 1,821 s each on 16 vCPUs (AMD EPYC, Intel Xeon).", "r²SCAN single point with half a core hole, and its absorption at that density, in VASP, 8 runs (150 atoms): 855 to 1,648 s each on 16 vCPUs (AMD EPYC, Intel Xeon).", "LAK single point with a core hole, and its absorption at that density, in VASP, 8 runs (150 atoms): 1,206 to 1,709 s each on 16 vCPUs (AMD EPYC, Intel Xeon).", "LAK ground state, with core levels and field gradients, in VASP (150 atoms): 452 s on 16 vCPUs (Intel Xeon)."]}